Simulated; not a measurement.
{"formula": "PrNdPm2N4", "space_group": "P2/m", "property": "band gap", "method": {"name": "HSE06, without phonons or spin–orbit coupling", "program": "our DFT code", "known_error": "In our tests on six semiconductors with 4f electrons in the core, HSE06's gap was narrower than the measured one, mostly an edge of absorption, by 0.35 eV on average and by up to 0.6."}, "notes": ["Real 4f levels can lie within the gap, and absorb light below it.", "Coordinates of k are in the reciprocal axes of the conventional cell.", "The remaining notes are on the crystal's structure and ground state.", "Pr, Nd and Pm are calculated as trivalent, with their 4f electrons held in the core, so those moments and levels are left out. Their PAW files are pslibrary's, regenerated with an added f projector that was set by agreement with VASP."], "values": {"band_gap_eV": 0.58, "gap_type": "direct", "valence_top_at": "Γ", "conduction_bottom_at": "Γ", "least_direct_gap_eV": 0.58}, "structure": {"cell": {"a": 6.3, "b": 3.637, "c": 6.302, "beta": 109.46}, "sites": [["Pr", "1a", 0, 0, 0], ["Nd", "1e", 0.5, 0.5, 0], ["Pm", "1f", 0, 0.5, 0.5], ["Pm", "1g", 0.5, 0, 0.5], ["N", "2m", 0.2501, 0, 0.7469], ["N", "2n", 0.2525, 0.5, 0.2541]], "relaxed_in": "r²SCAN", "starting_structure": "a calculated one from the Alexandria database"}, "ground_state": {"method": "r²SCAN", "program": "our DFT code", "energy_above_hull_meV_per_atom": 3, "band_gap_eV": 0.13, "magnetic_order_without_4f_moments": "none"}, "notes_on_the_results": {"notes": ["The conduction bands are as low at the zone-boundary point k = (0.5, 0.5, −0.5), to within 0.01 eV."]}, "run_times": {"this_property": ["Our DFT code, HSE06 single point with band energies, 2 runs (8 atoms, 120 k-points): 2.1 min (bands at 3 k-points) and 2.9 min (bands at 5 k-points) on 16 vCPUs (Intel Xeon)."]}}